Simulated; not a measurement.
{"material": "R32 Ni₃Se₂(10-11) on Fm-3m LaSe(100)", "family": "joints between two conductors", "design": {"substrate": "LaSe", "film": "Ni3Se2", "fit": 1}, "method": "One abrupt interface between two stoichiometric slabs in vacuum, at 0 K, with the film strained to the substrate. Indices are on the axes of each space group's standard setting. Each crystal was relaxed beforehand in r²SCAN+rVV10 in VASP. The learned potential PET-MAD ranked its faces and endings, and with D3 chose the arrangement, and but for magnetic metals and some other magnets set the film's thinning and inner displacements and each slab's far face, which DFT holds as they are. r²SCAN+rVV10 in our DFT code (PAW, 480 eV, dipole correction) relaxed up to 6 Å on each side of the interface, and the same atoms of each slab alone, for up to three pairs of endings. The values are those of the pair with the highest work of separation less the cost of its two cuts, which is the potential's less what the bare slabs gain in DFT.", "check_against_measurements": {"summary": "The works were compared with published values for 30 pairs. The 6 pairs of solid elements, whose values rest on estimated surface energies, were 0.27 J/m² off (root mean square), but the 24 of a metal on a carbide, nitride or boride, mostly measured as liquid drops and then raised by 28% (the median by which the solid metals' calculated surface energies exceed their liquids' measured surface tensions), were 1.3 J/m² too high on average, and their differences hardly beat predicting none (1.15 against 1.26 J/m²). The work functions of 41 faces, nearly all of elements, were 0.31 eV off, and 0.11 eV too low on average. Works between other compounds, and the distance, are unchecked. About a fifth of the library was added after this comparison: most of its magnets, ordered alloys and semimetals, every crystal of over 24 atoms, and those with Pr, Nd or a noble gas.", "properties": {"work of separation": {"bar": "missed, with an error in a change of 1.18 J/m², against a bar of 0.45 and 1.44 for predicting no change", "least_change_taken_as_resolved": "1.45 J/m²"}, "contact potential": {"bar": "missed, with an error in a change of 0.41 eV, against a bar of 0.30 and 0.82 for predicting no change", "least_change_taken_as_resolved": "0.45 eV"}}}, "warnings": ["Nothing tests how far the two crystals would react in time, or whether this interface could be grown. Other faces, endings or oxygen contents can give very different values."], "substrate": {"formula": "LaSe", "space_group": "Fm-3m", "lattice_lengths_A": [6.083, 6.083, 6.083], "face": "(100)", "cells_in_the_ending": 1, "outer_planes_before_relaxing": "LaSe, LaSe at 3.0 Å", "on_the_relaxed_bare_face": "each element's outermost atom lies at a depth of 0.0 Å for Se and 0.3 Å for La", "bare_work_function_eV": 2.35}, "film": {"formula": "Ni3Se2", "space_group": "R32", "lattice_lengths_A": [5.96, 5.96, 7.173], "face": "(10-11)", "cells_in_the_ending": 1, "outer_planes_before_relaxing": "NiSe, Ni at 1.1 Å, NiSe at 2.1 Å", "on_the_relaxed_bare_face": "each element's outermost atom lies at a depth of 0.0 Å for Se and 0.3 Å for Ni", "note": "The lattice lengths are the unstrained crystal's, and the bare levels the strained film's.", "bare_work_function_eV": 4.64}, "fit": "1 cell of Ni₃Se₂(10-11) on 1 of LaSe(100), with [01-1-1] along [011], in 18.5 Å² and 23 atoms; the film is strained by +3.3% and +2.1% in the plane and −2.4% along its normal", "values": {"work_of_separation_J_per_m2": 1.65, "shortest_distance_across_A": 2.56, "contact_potential_eV": 2.29}, "standard_errors": {}, "definitions": {"work_of_separation_J_per_m2": "The energy to part the interface into two relaxed slabs, with the film still strained.", "shortest_distance_across_A": "The shortest distance between an atom of the substrate and one of the film.", "contact_potential_eV": "The film's work function less the substrate's, on the bare faces that join."}, "search": ["the learned potential PET-MAD, with D3's dispersion, relaxed 32 placings, and has a work of separation of 1.80 J/m² for this one", "LaSe ends, before relaxing and in one cell of its face, in LaSe, LaSe at 3.0 Å", "Ni₃Se₂ ends, before relaxing and in one cell of its face, in NiSe, Ni at 1.1 Å, NiSe at 2.1 Å", "Ni₃Se₂ is chiral, and the search may have laid it in either hand"], "other_endings": [], "bonding": "shortest distance across 2.56 Å (Ni–Se, the film's atom first); contacts within 1.17 times their covalent radii and 0.7 Å of both atoms' shortest: Ni–Se 5.4 per nm² at 2.56 Å, Se–La 10.8 per nm² at 2.94–3.35 Å, Ni–La 5.4 per nm² at 3.15 Å", "structure": {"cell_A": [[4.302, 0.0, 0.0], [0.0, 4.302, 0.0], [0.0, 0.0, 35.84]], "symbols": "La Se La Se La Se La Se Se Ni Ni Ni Se Se Ni Ni Ni Se Se Ni Ni Ni Se", "substrate_atoms": 8, "positions_from_the_learned_potential_A": [[2.15, 2.16, 7.21], [4.3, 0.01, 6.91], [4.3, 0.0, 10.06], [2.15, 2.15, 10.11], [2.15, 2.15, 13.06], [4.3, 4.3, 13.22], [4.16, 4.29, 16.46], [2.1, 2.13, 16.05], [3.68, 2.19, 28.93], [1.5, 3.08, 28.63], [3.72, 0.01, 27.82], [2.78, 2.14, 26.75], [1.61, 0.06, 26.75], [3.89, 2.11, 24.74], [1.7, 3.2, 24.73], [3.83, 4.26, 23.71], [2.77, 2.13, 22.69], [1.69, 0.02, 22.68], [3.9, 2.11, 20.64], [1.72, 3.18, 20.67], [3.88, 4.27, 19.58], [2.8, 2.15, 18.48], [1.75, 0.04, 18.68]], "relaxed_positions_A": [[2.15, 2.16, 7.21], [4.3, 0.01, 6.91], [4.3, 0.0, 10.06], [2.15, 2.15, 10.11], [2.16, 2.14, 13.04], [4.31, 4.29, 13.24], [4.22, 4.27, 16.44], [2.14, 2.12, 16.04], [3.66, 2.22, 28.96], [1.48, 3.11, 28.66], [3.7, 0.04, 27.85], [2.75, 2.18, 26.78], [1.58, 0.09, 26.78], [3.86, 2.15, 24.77], [1.67, 3.24, 24.76], [3.8, 4.3, 23.74], [2.75, 2.16, 22.72], [1.67, 0.04, 22.72], [3.88, 2.16, 20.66], [1.71, 3.19, 20.69], [3.89, 4.31, 19.57], [2.8, 2.19, 18.52], [1.77, 0.07, 18.72]], "largest_force_eV_per_A": 0.013}, "run_times": ["structure search with the learned potential PET-MAD and D3 (23 atoms): 54 s on 16 vCPUs (AMD EPYC).", "r²SCAN+rVV10 relaxation of a slab in our DFT code, 3 runs (8 to 23 atoms): 14 to 75 s each on 16 vCPUs (AMD EPYC, Intel Xeon).", "r²SCAN+rVV10 single point of a slab in our DFT code, 3 runs (8 to 23 atoms): 13 to 80 s each on 16 vCPUs (AMD EPYC, Intel Xeon)."]}